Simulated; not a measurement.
{"fragment": "Mo(CH3NCH2)", "formula": "MoC2H5N", "face": "tetragonal MoSi₂(110)", "about": "Part of a network of reactions for the thermal atomic layer deposition of MoSi2 on itself. The slab was cut from the crystal at rev-vdW-DF2's lattice (a = 3.215, c = 7.867 Å), and is 6.8 Å thick, with its lowest 50% of atoms held and Mo and Si outermost. In rev-vdW-DF2 its surface energy is 8% above that of the lowest face that was tried, (112), at chemical potentials midway between those of the film's equilibria with its two neighbouring solids. In rev-vdW-DF2's tests of this slab with Cl, CO and an adatom, a finer k-mesh than the energies' moved an energy of adsorption by up to 0.005 eV (0.2%), a wider cell (where the site was the same) by 0.007 eV (0.3%), and more held layers by 0.04 eV (2.1%), where the percentages are of those energies' mean size. The film is taken to be this form of the crystal, though it may grow in another, or be amorphous.", "method": "Plane-wave PAW DFT. rev-vdW-DF2 made the structures and vibrations, from starts that learned potentials proposed, and r²SCAN+rVV10, optB88-vdW and RPBE are single points on those structures. optB88-vdW is close kin to rev-vdW-DF2, so their agreement shows little, and RPBE has no dispersion, so it binds large fragments too weakly. A star marks what is adsorbed. Each fragment is alone in its cell on a clean face, where a film that grows is crowded and rough. Energies are electronic, with no zero-point energy unless they say so. The slab is Mo28Si56, with its lowest 42 atoms held, in a cell of 1.25 nm² by 25 Å, with a dipole correction. Its k-mesh is 2×2 shifted for structures and 3×3 for energies, which are extrapolated from a Gaussian smearing of 0.2 eV. Each energy had a search for lower electronic states. rev-vdW-DF2's also tested for a magnet, and the other methods have spin only where it found one. Free molecules and solids were relaxed in rev-vdW-DF2 too, in cells and meshes of their own, and each method has one cutoff for them and the slab. Atoms count as bonded within 1.22 times the sum of their covalent radii plus 0.1 Å, and hollows of different stacking aren't told apart. Wavenumbers are with the slab held still, so by the reduced mass the stretch of a bond to one of its atoms is too low, by up to about half where that atom is much the lighter.", "search": "The learned potential PET-MAD relaxed 112 starts, which were made by docking it at random sites. It then tried 64 changes to the lowest. Another learned potential relaxed 144 more starts. DFT relaxed 5 of the proposed structures.", "known_errors": ["Against 9 binding energies of H, O and small molecules on Ru, Rh and Ir, derived from measurements, the mean absolute error was 0.33 eV (29% of the mean size) in rev-vdW-DF2, 0.49 (43%) in r²SCAN+rVV10, 0.33 (29%) in optB88-vdW and 0.29 (25%) in RPBE. In rev-vdW-DF2, all of them were too strong. RPBE's error is mostly that of NH₃ and two alkanes, which it binds too weakly or not at all. In rev-vdW-DF2, 7 differences between them of over 0.2 eV (0.61 on average) were 25% off, and 100% had the right sign. So rev-vdW-DF2 missed our pass mark (0.2 eV and 25%, with differences under 50% off and 85% right in sign). Trends between faces are barely tested. No measured case had a halogen, a precursor or a large ligand, or was on Mo or a compound.", "In all 26 whole reactions that were checked against tabulated enthalpies (of metal halides, carbonyls and RuO₄), all four methods put the way from the gaseous precursor to the film too far uphill, by a mean 1.6 to 1.9 eV a molecule (47% to 57% of the mean size). Their spread doesn't show this error, and how it's shared among the steps is unknown.", "A random 75 early fragments were searched again, about three times as hard and from another seed. In rev-vdW-DF2 that found a state over 0.1 eV lower (3% of a mean formation energy) in 6 of them, by at most 0.8 eV. The larger ones among them had had about 50 to 65 starts on PET-MAD, where later ones have 112."], "first_starts_that_became_something_else_on_PET-MAD": {"Mo* + CH3NCH2*": 1}, "formation_energy_eV": {"reaction": "Mo(solid) + 2 CH4(g) + NH3(g) → Mo(CH3NCH2)* + 3 H2(g)", "rev-vdW-DF2": 2.87, "r²SCAN+rVV10": 3.22, "optB88-vdW": 2.79, "RPBE": 3.93, "range": "1.14 eV, 36% of their mean size (0.43 eV without RPBE)", "signs": "agree"}, "in_rev-vdW-DF2": {"bonded": "Mo to 2 Mo and 2 Si; N to 1 Mo", "bonds_to_the_slab_Å": {"Mo1–Si(s)": [2.31, 2.45], "Mo1–Mo(s)": [2.66, 3.05], "N5–Mo(s)": [2.18]}, "own_bonds_Å": {"Mo1–C2": 2.17, "C2–H3": 1.1, "C2–H4": 1.11, "Mo1–N5": 2.18, "C2–N5": 1.41, "N5–C6": 1.47, "C6–H7": 1.1, "C6–H8": 1.11, "C6–H9": 1.1}, "bader_charge_e": -0.3, "bader_charges_e": {"Mo1": 0.3, "C2": 0.12, "H3": 0.03, "H4": 0.0, "N5": -1.1, "C6": 0.31, "H7": 0.02, "H8": -0.01, "H9": 0.02}, "work_function_eV": {"clean": 4.45, "with_it": 3.88}, "d_band_centre_of_the_bonded_atoms_when_clean_eV": -0.11, "largest_move_of_a_slab_atom_Å": 0.27, "wavenumbers_cm-1": "86 100 119 145 187 225 258 281 390 458 503 668 903 949 1042 1073 1161 1191 1382 1415 1425 1433 2877 2901 2937 2994 3010", "poses_and_their_eV_above_it_on_the_structures_mesh": [["Mo to 2 Mo and 2 Si; N to 1 Mo", 0.0], ["Mo to 2 Mo and 2 Si; C to 1 Si; N to 1 Mo", 0.02], ["Mo to 2 Mo and 2 Si", 0.05], ["Mo to 2 Mo and 2 Si; N to 1 Mo", 0.2]], "structure_Å": "Mo1 0.00 0.00 1.73; C2 -0.85 -1.72 2.74; H3 -0.71 -2.76 2.41; H4 -0.73 -1.60 3.84; N5 -1.90 -0.97 2.17; C6 -2.77 -0.30 3.14; H7 -3.31 0.53 2.66; H8 -2.19 0.10 4.00; H9 -3.51 -1.02 3.53; Si(s) -0.67 1.07 -0.20; Si(s) 0.32 -1.76 0.06; Mo(s) -2.28 -1.09 0.03; Mo(s) 1.92 0.37 -0.07"}, "run_times": ["a search for a fragment's poses with the learned potential PET-MAD (93 atoms): 628 s on 16 vCPUs (Intel Xeon).", "relaxations with a learned potential, and not DFT (93 atoms): 17 s on one shared H100.", "rev-vdW-DF2 relaxation of a slab, 6 runs (84 to 93 atoms): 23 to 455 s each on 16 vCPUs (AMD EPYC, Intel Xeon).", "rev-vdW-DF2 single point on a slab, with a search for lower electronic states, 4 runs (84 to 93 atoms): 23 to 576 s each on 16 vCPUs (AMD EPYC, Intel Xeon).", "r²SCAN+rVV10 single point on a slab, with a search for lower electronic states, 2 runs (84 to 93 atoms): 89 to 138 s each on 16 vCPUs (AMD EPYC).", "optB88-vdW single point on a slab, with a search for lower electronic states, 2 runs (84 to 93 atoms): 34 to 110 s each on 16 vCPUs (AMD EPYC, Intel Xeon).", "RPBE single point on a slab, with a search for lower electronic states, 2 runs (84 to 93 atoms): 37 to 89 s each on 16 vCPUs (AMD EPYC, Intel Xeon).", "rev-vdW-DF2 force constants of an adsorbate by finite differences in the DFT code, 2 runs (93 atoms): 426 to 729 s each on 16 vCPUs (Intel Xeon)."]}